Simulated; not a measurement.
{"formula": "Mn4Co3Rh", "space_group": "I4/mmm", "property": "magnetocrystalline anisotropy and orbital moments", "method": {"name": "r²SCAN with spin–orbit coupling, in the projected form, by second variation, summed by tetrahedra, without the spins' canting", "program": "dft", "known_error": "On 20 ferromagnetic metals in our tests, given their measured structures and orders, it had the measured easy direction for 16 and the anisotropy constant within a factor of two for 10, but another order can reverse its sign. r²SCAN has no unique form for spins that can tilt. On 60 random magnets with small cells, in the DFT code but with smearing, older PAW data and coarser k-meshes, the spin–orbit part in its multicollinear form, which we trust less, differed from the projected form's by a median of 21%, and had the other sign for 6."}, "notes": ["These values belong to the calculated collinear order, which may well not be the real one, and another order would have others.", "Spin–orbit coupling is added to the collinear state by second variation. In r²SCAN the spin moments within atomic spheres are Mn 3.19, Co1 1.07, Co2 1.32, Rh 0.29 μB. The magnetic atoms are taken to be those of Mn, Co1 and Co2.", "The anisotropy is for 0 K, and includes the dipolar energy. We haven't tested the orbital moments against measurements.", "An element's sites are numbered as they come in the structure.", "The remaining notes are on the crystal's structure and ground state.", "r²SCAN puts the magnetic metals Cr, Fe and Co too low in energy beside many of their compounds, so one that has been made can seem unstable, most of all where that element is among its competing phases.", "r²SCAN can give a metal moments that are too large, or that the real one lacks, and can choose the wrong order.", "r²SCAN's large moments on Mn made several metals' volumes over 5% too large in our tests."], "structure": {"cell": {"a": 4.085, "c": 11.617}, "sites": [["Mn", "8g", 0, 0.5, 0.1292], ["Co", "2a", 0, 0, 0], ["Co", "4e", 0, 0, 0.2497], ["Rh", "2b", 0, 0, 0.5]], "relaxed_in": "r²SCAN", "starting_structure": "a calculated one from the Alexandria database"}, "values": {"anisotropy_constant_MJ_per_m3": -0.21, "anisotropy_energy_meV_per_magnetic_atom": -0.018, "easy_plane_at_right_angles_to": "c", "direction_is_clear_of_the_k_point_error": true, "field_that_turns_it_out_of_the_plane_T": 0.26, "spin_magnetisation_T": 1.97, "orbital_moments_μB": {"spins along c": {"Mn": 0.017, "Co1": 0.024, "Co2": 0.033, "Rh": -0.021}, "spins along a": {"Mn": 0.017, "Co1": 0.022, "Co2": 0.035, "Rh": -0.02}}}, "ground_state": {"method": "r²SCAN", "program": "dft", "energy_above_hull_meV_per_atom": 78, "magnetic_order": "ferromagnetic"}, "notes_on_the_results": {"notes": ["The spins lie in the plane at right angles to c. Along c they cost 0.0178 meV per magnetic atom more, so K = −0.206 MJ/m³, to within about 0.004 from the k-points and how they are summed.", "In meV per magnetic atom, the energy along a less that along c is made of −0.0152 from spin–orbit coupling in second variation with smearing, −0.0003 from removing the smearing and −0.0022 from the dipolar fields between the atoms (without a sample's shape). Half the change in each element's spin–orbit energy is Mn −0.0072, Co −0.0019, Rh −0.0055. That splits what two elements cause together equally between them, and would add up to the first part if second order were exact.", "Orbital moments are means over a site's atoms, projected on orthogonalised (Löwdin) atomic orbitals, in second variation, and positive where parallel to the atom's spin.", "As a magnet it has no easy axis, and so no magnetic hardness.", "The dipolar part is summed over the spin density of the run without spin–orbit coupling. It leaves out each atom's field on itself, taking an atom to be all the points that lie nearest to it.", "In its projected form, r²SCAN sees the spin density only along the direction that is being tested, so a tilt of the spins away from that direction has no exchange field. Symmetry lets the spins cant when they lie along some of these directions. The projected form leaves out the energy of that canting, which can exceed the whole anisotropy, and reverse its sign.", "The finest k-mesh has 4,096 points. The directions' energies are summed on it by tetrahedra, which have no smearing but converge more slowly with the k-mesh. The density, the spin and orbital moments and the elements' shares have a Gaussian smearing of 0.1 eV. The PAW data and the cutoff, of 561 eV, are the defaults of the DFT code."]}, "run_times": {"this_property": ["r²SCAN single point (8 atoms, 512 k-points, spin-polarised): 66 s on 4 vCPUs (Intel Xeon).", "NumPy and SciPy, dipolar sum over the spin density: 10 s on 4 vCPUs (Intel Xeon).", "r²SCAN single point with force-theorem magnetic anisotropy, continued from the converged state, 2 runs (8 atoms, 512 k-points, spin-polarised): 3.6 min and 8.4 min (4,096-point k-mesh for the non-self-consistent bands) on 4 vCPUs (Intel Xeon).", "Together these used 53 vCPU-minutes."]}}